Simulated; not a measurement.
{"formula": "Zr6Cu5Ga", "space_group": "Immm", "property": "orbital make-up of the electronic states", "method": {"name": "r²SCAN, with Löwdin's projections of the states", "program": "our DFT code", "known_error": "In our tests on 61 crystals, our DFT code and VASP agreed within 0.05 eV on a centre and 1 point on a share nine times in ten, but another choice of orbitals often changes a share by 10 to 60% of itself, and typically moves a centre by 0.1 eV, or by 0.3 for an early metal's d and 0.7 for a metal's p."}, "notes": ["Our DFT code projects the states on free atoms' orbitals, made orthogonal by Löwdin's method, and our own script averages over energy, so counts and shares are approximate.", "A shell's centre is the mean energy of the middle 80% of its filled states, over all its element's atoms, and its marks are the means around their 10% and 90% points. Its count includes its share of the bonds, so a formally empty shell has one too.", "Energies are from the Fermi level, and states are counted down to −12 eV, or −17 for Zr 4d, Ga 4s and Ga 4p. A shell may have gaps between its marks, so its centre is a mean and needn't be a level. Weight in a distant band can pull a mark far out, and the centre too.", "Densities of states are of both spins, and are converged to about 5%, except beside narrow peaks and in dips. Those at the Fermi level are averaged over about 0.1 eV, so beside a steep edge they take in its tail.", "The rest of the states lies in shells that aren't named, such as most elements' outer s, or in no orbital, as between the atoms. Most metals' empty p shells aren't projected on, so their neighbours' counts and shares take in part of that weight."], "caution": "The crystal's structure or ground state is in some doubt; see the notes after the results.", "values": {"filled_shells": {"Zr 4d": {"electrons_per_atom": 3.2, "centre_eV": -2.02, "lower_mark_eV": -4.5, "upper_mark_eV": -0.3}, "Cu 3d": {"electrons_per_atom": 9.6, "centre_eV": -3.35, "lower_mark_eV": -3.9, "upper_mark_eV": -2.4}, "Ga 4s": {"electrons_per_atom": 1.2, "centre_eV": -6.86, "lower_mark_eV": -7.9, "upper_mark_eV": -3.4}, "Ga 4p": {"electrons_per_atom": 2.6, "centre_eV": -2.51, "lower_mark_eV": -5.0, "upper_mark_eV": -0.5}}, "states_at_the_fermi_level_per_eV_per_atom": 0.73, "mean_states_per_eV_per_atom_in_ranges_from_the_fermi_level": {"−1.5 to 0 eV": 0.78, "−0.3 to 0 eV": 0.68, "0 to 0.3 eV": 0.8, "0 to 1.5 eV": 0.75}, "shares_at_the_fermi_level_percent": {"Zr 4d": 70, "Cu 3d": 9, "Ga 4p": 5, "the rest": 15}, "states_at_the_fermi_level_per_eV_per_atom_of_its_element": {"Zr 4d": 1.03, "Cu 3d": 0.16, "Ga 4s": 0.015, "Ga 4p": 0.48}}, "structure": {"cell": {"a": 4.628, "b": 6.576, "c": 13.893}, "sites": [["Zr", "4g", 0, 0.2445, 0], ["Zr", "8l", 0, 0.2528, 0.3304], ["Cu", "2b", 0, 0.5, 0.5], ["Cu", "4i", 0, 0, 0.1642], ["Cu", "4j", 0.5, 0, 0.3362], ["Ga", "2c", 0.5, 0.5, 0]], "relaxed_in": "r²SCAN", "starting_structure": "a calculated one from the Alexandria database"}, "ground_state": {"method": "r²SCAN", "program": "our DFT code", "energy_above_hull_meV_per_atom": 75, "magnetic_order": "ferromagnetic"}, "notes_on_the_results": {"notes": ["Within 1.5 eV of the Fermi level the density of states, per eV and atom and averaged over about 0.1 eV, is highest (1.02) at −0.65 eV. Within 1.5 eV of the Fermi level it is lowest (0.55) at +0.70 eV.", "The remaining notes are on the crystal's structure and ground state.", "DFT often gives a metal weak moments that the real one lacks, so this one's may not be real."]}, "run_times": {"this_property": ["Our DFT code, r²SCAN single point with density of states (12 atoms, 8×8×8 k-mesh, 15×15×15 k-mesh for the density of states, spin-polarised): 3.9 min on 16 vCPUs (Intel Xeon)."]}}